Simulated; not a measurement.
{"formula": "Y5Bi4Se", "space_group": "I4/m", "property": "surface energy and work function", "of": {"face": "(1 1 0)", "termination": "YBi, with Bi at 1.31 Å beneath it as cut"}, "method": {"name": "r²SCAN+rVV10 on a slab", "program": "dft", "known_error": "In our r²SCAN tests, work functions were 0.2 eV too low on average and up to 0.7 (37 faces of 16 crystals), and five elements' mean surface energies within 21% of measurement; compounds' are untested."}, "notes": ["The surface stress is rough: in our test on one face of a metal, it went from 0.8 to 1.9 N/m with the mesh and the thickness.", "The cut breaks 14.0 Y–Bi (3.11 to 3.14 Å) bonds per nm², for the two new faces together.", "The slab is bare and stoichiometric. A learned potential (PET-OMat) chose its cut and starting positions, from which r²SCAN+rVV10 relaxed it. A reconstruction may have been missed, and no other thickness was tried.", "The values leave out spin–orbit coupling."], "structure": {"cell": {"a": 9.78, "c": 6.205}, "sites": [["Y", "2a", 0, 0, 0], ["Y", "8h", 0.209, 0.4007, 0], ["Bi", "8h", 0.0962, 0.699, 0], ["Se", "2b", 0, 0, 0.5]], "relaxed_in": "r²SCAN+rVV10", "starting_structure": "a calculated one from the Alexandria database", "slab": {"atoms": 20, "thickness_A": 13.8, "surface_cell": {"a": 6.21, "b": 7.58, "gamma": 65.8}}}, "values": {"surface_energy_J_per_m2": 0.99, "work_function_eV": 3.76, "tensile_surface_stress_averaged_over_directions_N_per_m": 1.1, "outer_atoms_move_out_from_slab_middle_A": {"Y": -0.29, "Bi": 0.2}}, "ground_state": {"method": "r²SCAN+rVV10", "program": "dft", "energy_above_hull_meV_per_atom": 9, "magnetic_order": "none"}, "notes_on_the_results": {"notes": ["Another cut of this face gives 0.94 J/m², as the mean of its two sides."]}, "run_times": {"this_property": ["The learned potential PET-OMat, first guess at the structure, which DFT may not use (10 atoms): 8 s on 4 vCPUs (AMD EPYC).", "The learned potential PET-OMat, screening and relaxations of candidate slabs, 3 runs (at most 112 atoms): from 41 s (1 face) to 2.8 min (14 faces) on 16 vCPUs (Intel Xeon), summing to 4.3 min.", "r²SCAN+rVV10 relaxation in a fixed cell, 5 runs (cell with vacuum): from 31 s (20 atoms, 36 k-points, 4 steps) to 1.9 min (60 atoms, 12 k-points, 5 steps) on 16 vCPUs (AMD EPYC), summing to 4.3 min.", "r²SCAN+rVV10 single point, 9 runs: from 31 s (20 atoms, 81 k-points, cell with vacuum) to 2.0 min (60 atoms, 27 k-points, cell with vacuum) on 16 vCPUs, summing to 8.3 min.", "Together these used 4.5 vCPU-hours.", "These runs were for 5 cuts of its faces together."]}}